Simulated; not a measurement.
{"formula": "LaVSe3", "space_group": "Pnma", "property": "effective masses", "method": {"name": "r²SCAN without spin–orbit coupling or phonons, as the bare bands' conductivity masses, averaged over each edge's carriers at 300 K", "program": "The DFT code and BoltzTraP2 26.3.1", "known_error": "We have no test on magnets, whose masses depend strongly on the functional."}, "notes": ["A carrier's mass is the harmonic mean over directions.", "The distance to the next band is the least at one k-point, among the states within 0.1 eV of the edge.", "A density-of-states mass is that of one band with both spins which would hold as many carriers.", "The moments are held in their order, which a real crystal may have lost at 300 K. Another order, even of nearly the same energy, can halve or double a heavy mass.", "The remaining notes are on the crystal's structure and ground state.", "r²SCAN can choose the wrong magnetic order, or give one to a crystal that really has none."], "caution": "Some of these results are doubtful; see the notes after them.", "structure": {"cell": {"a": 8.188, "b": 3.991, "c": 13.957}, "sites": [["La", "4c", 0.0847, 0.25, 0.1682], ["V", "4c", 0.361, 0.25, 0.9557], ["Se", "4c", 0.2022, 0.25, 0.7919], ["Se", "4c", 0.3336, 0.25, 0.5049], ["Se", "4c", 0.477, 0.25, 0.1149]], "relaxed_in": "r²SCAN", "starting_structure": "a calculated one from the Open Quantum Materials Database"}, "values": {"electron_mass_mₑ": 1.3, "electron_masses_by_direction_mₑ": {"along c": 0.95, "along a": 1.4, "along b": 2.1}, "electron_density_of_states_mass_mₑ": 0.76, "effective_density_of_conduction_states_at_300_K_per_cm3": 1.7e+19, "conduction_bottom_at": "Γ", "distance_to_the_next_conduction_band_of_its_spin_eV": 0.09, "distance_to_the_conduction_bottom_of_the_other_spin_eV": 0.29, "hole_mass_mₑ": 0.59, "hole_masses_by_direction_mₑ": {"along b": 0.44, "along a": 0.48, "along c": 1.3}, "hole_density_of_states_mass_mₑ": 0.39, "effective_density_of_valence_states_at_300_K_per_cm3": 6e+18, "valence_top_at": "Γ", "distance_to_the_next_valence_band_of_its_spin_eV": 0.16, "distance_to_the_valence_top_of_the_other_spin_eV": 0.12}, "ground_state": {"method": "r²SCAN", "program": "dft", "energy_above_hull_meV_per_atom": 11, "magnetic_order": "ferromagnetic", "kind_of_order_is_decided_in_this_method": false}, "notes_on_the_results": {"notes": ["HSE06 puts the valence top in the other spin, so the holes' masses may differ from these.", "HSE06 puts the conduction bottom in the other spin, so the electrons' masses may differ from these.", "The gap of these bands, 0.15 eV, is well under HSE06's, 0.68, but HSE06 can overstate the gaps of such compounds, so either may be the nearer.", "The real crystal may be a metal, without these band edges.", "The remaining notes are on the crystal's structure and ground state.", "The magnetic order is undecided, since the lowest states are too close to rank with confidence.", "The gap depends on the order: in r²SCAN and on the same k-points, another state, with opposed spins and no net moment, has a gap that is 0.28 eV wider.", "Calculated moments can open a gap as narrow as this crystal's in one that is really a metal, as r²SCAN's do in TaSe₂, though a real gap may also be wider."]}, "run_times": {"this_property": ["r²SCAN single point with band energies, 6 runs (20 atoms, 84 k-points, spin-polarised): from 33 s (bands at 35 k-points) to 2.2 min (bands at 320 k-points) on 16 vCPUs (AMD EPYC), summing to 8.2 min.", "BoltzTraP2, band interpolation and Boltzmann transport (20 atoms, 15 bands, 425 irreducible k-points): 25 s on 4 vCPUs (AMD EPYC).", "Together these used 2.2 vCPU-hours."]}}